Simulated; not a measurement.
{"formula": "Ca3Si8P14", "space_group": "P2_1/c", "property": "band gap under pressure", "method": {"name": "r²SCAN, from cells of slightly less and more volume with the shape and atoms relaxed, at 0 K", "program": "dft", "known_error": "In our tests of r²SCAN on nine mostly stiff crystals without moments, the gap's dE/d ln V was on average 1.0 eV from the measured one and its dE/dP 7 meV per GPa, though a soft crystal's error per GPa can be many times that."}, "notes": ["The remaining notes are on the crystal's structure and ground state.", "The gap in r²SCAN is typically 20 to 30% too narrow, by our tests."], "caution": "Some of these results are doubtful; see the notes after them.", "structure": {"cell": {"a": 12.176, "b": 13.566, "c": 6.248, "beta": 90.85}, "sites": [["Ca", "2a", 0, 0, 0], ["Ca", "4e", 0.3322, 0.1542, 0.8254], ["Si", "4e", 0.0834, 0.1872, 0.4632], ["Si", "4e", 0.111, 0.6859, 0.0417], ["Si", "4e", 0.3476, 0.5467, 0.8833], ["Si", "4e", 0.3499, 0.6879, 0.3829], ["P", "4e", 0.141, 0.0537, 0.6422], ["P", "4e", 0.1458, 0.1786, 0.129], ["P", "4e", 0.1628, 0.5471, 0.8732], ["P", "4e", 0.167, 0.6736, 0.3871], ["P", "4e", 0.4088, 0.1031, 0.2876], ["P", "4e", 0.4174, 0.5535, 0.2241], ["P", "4e", 0.4244, 0.6795, 0.7165]], "relaxed_in": "r²SCAN", "starting_structure": "a calculated one from the Materials Project"}, "values": {"gap_slope_with_pressure_meV_per_GPa": -45.7, "gap_slope_with_log_volume_eV": 2.46, "least_direct_gap_slope_with_log_volume_eV": 0.64, "hydrostatic_bulk_modulus_GPa": 53.8}, "ground_state": {"method": "r²SCAN", "program": "dft", "energy_above_hull_meV_per_atom": 0, "band_gap_eV": 1.12, "magnetic_order": "none"}, "notes_on_the_results": {"notes": ["With 2% less and more volume (steps of 0.02 in ln V), and the shape and atoms relaxed, the pressure changes by +1.13 and −1.02 GPa, which is a bulk modulus of 53.8 GPa. Each 1% of volume changes a by 0.28%, b by 0.44% and c by 0.28%, and the angles too.", "The r²SCAN gap changes by −52 meV when squeezed and by +47 meV when stretched, so dE/d ln V is 2.46 eV and dE/dP is −45.7 meV per GPa.", "The least direct gap changes by −14 meV when squeezed and by +12 meV when stretched, so its dE/d ln V is 0.64 eV and its dE/dP is −11.9 meV per GPa.", "A slope of under 1 eV in the volume is within the method's error, so even its sign is unsure."]}, "run_times": {"this_property": ["r²SCAN relaxation in a fixed cell, 9 runs (50 atoms, 40 k-points): from 43 s (4 steps) to 1.8 min (6 steps) on 16 vCPUs (AMD EPYC), summing to 9.6 min.", "r²SCAN single point with band energies, 3 runs (50 atoms): from 21 s (12 k-points, bands at 22 k-points) to 25 s (8 k-points, bands at 23 k-points) on 16 vCPUs (AMD EPYC), summing to 70 s.", "Together these used 2.9 vCPU-hours."]}}